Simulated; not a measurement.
{"formula": "K6Co2O7", "space_group": "P2_1/c", "property": "band gap", "method": {"name": "HSE06, without phonons or spin–orbit coupling", "program": "dft", "known_error": "In our tests on 44 magnetic insulators of 3d metals, HSE06 missed the measured gap, mostly an edge of absorption, by 0.7 eV on average, and was usually too wide."}, "notes": ["Excitations within a partly filled d shell can absorb light far below this gap.", "Coordinates of k are in the reciprocal axes of the conventional cell.", "The remaining notes are on the crystal's structure and ground state.", "r²SCAN+U can choose the wrong magnetic order, or give one to a crystal that really has none."], "structure": {"cell": {"a": 6.551, "b": 9.07, "c": 11.023, "beta": 124.07}, "sites": [["K", "4e", 0.0808, 0.204, 0.2134], ["K", "4e", 0.3046, 0.5259, 0.0591], ["K", "4e", 0.4385, 0.1513, 0.0703], ["Co", "4e", 0.1883, 0.6428, 0.6357], ["O", "2a", 0, 0, 0], ["O", "4e", 0.0041, 0.1987, 0.4303], ["O", "4e", 0.2508, 0.5922, 0.8087], ["O", "4e", 0.4658, 0.6655, 0.6428]], "relaxed_in": "r²SCAN+U (U = 2.3 eV on Co)", "starting_structure": "a calculated one from the Materials Project"}, "values": {"band_gap_eV": 3.23, "gap_type": "direct", "valence_top_at": "zone-boundary point k = (0.5, 0.5, 0)", "conduction_bottom_at": "zone-boundary point k = (0.5, 0.5, 0)", "least_direct_gap_eV": 3.23, "sizes_of_the_largest_moments_within_atomic_spheres_μB": {"Co": 3.01, "O": 0.43}}, "ground_state": {"method": "r²SCAN+U", "program": "dft", "energy_above_hull_meV_per_atom": 0, "band_gap_eV": 1.89, "magnetic_order": "antiferromagnetic"}, "notes_on_the_results": {"notes": ["The valence bands are as high at a point near k = (0.25, 0.5, 0), to within 0.01 eV."]}, "run_times": {"this_property": ["HSE06 single point with band energies, 2 runs (30 atoms, 16 k-points, spin-polarised): 79 s (bands at 1 k-point) and 1.9 min (bands at 4 k-points) on 32 vCPUs (AMD EPYC)."]}}